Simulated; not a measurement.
{"formula": "MnGaSi", "space_group": "I4/mmm", "property": "plasma frequency and Fermi velocity", "method": {"name": "r²SCAN", "program": "The DFT code and BoltzTraP2 26.3.1", "known_error": "In our tests on 28 metals, its plasma frequencies missed the measured ones by 13% in the median and were mostly too high, most of all in the magnets Fe and FeSn, at 1.7 and 2.6 times the measured."}, "notes": ["BoltzTraP2 interpolated the bands from 245 irreducible k-points. The sums over the Fermi surface are at 300 K, without spin–orbit coupling. The plasma frequency is Drude's, unscreened. All electrons are taken to have one mean free path λ, which isn't calculated. Correlations that make electrons heavier are left out."], "values": {"plasma_frequency_eV": 3.16, "rms_fermi_velocity_1e5_m_per_s": 3.54, "resistivity_times_mean_free_path_1e-16_ohm_m2": 18.3, "lowest_plasma_frequency_eV": 1.4, "highest_plasma_frequency_eV": 3.74, "resistivity_times_mean_free_path_along_best_axis_1e-16_ohm_m2": 13.2, "resistivity_times_mean_free_path_along_worst_axis_1e-16_ohm_m2": 84.6}, "structure": {"cell": {"a": 2.94, "c": 18.331}, "sites": [["Mn", "4e", 0, 0, 0.1537], ["Ga", "4e", 0, 0, 0.4311], ["Si", "4e", 0, 0, 0.2884]], "relaxed_in": "r²SCAN", "starting_structure": "a calculated one from the Alexandria database"}, "ground_state": {"method": "r²SCAN", "program": "dft", "energy_above_hull_meV_per_atom": 122, "magnetic_order": "none"}, "notes_on_the_results": {"notes": ["The plasma frequency is 3.74 eV in the ab plane and 1.40 along c, with a root mean square of 3.16. On their own k-mesh, these sums have 0.40 states per eV and atom at the Fermi level.", "The resistivity times λ is 13.2 × 10⁻¹⁶ Ω m² in the ab plane and 84.6 along c, with a harmonic mean of 18.3."]}, "run_times": {"this_property": ["r²SCAN single point with band energies, 3 runs (6 atoms, 675 k-points): from 14 s (bands at 106 k-points) to 19 s (bands at 320 k-points) on 4 vCPUs (AMD EPYC), summing to 52 s.", "BoltzTraP2, band interpolation and Boltzmann transport, 2 runs (6 atoms, 5 bands): 4 s (106 irreducible k-points) and 4 s (245 irreducible k-points) on 4 vCPUs (Intel Xeon).", "Together these used 4.0 vCPU-minutes."]}}